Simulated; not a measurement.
{"formula": "InV(BF4)F2", "space_group": "P1", "property": "band gap and magnetic moments under pressure", "method": {"name": "r²SCAN+U+rVV10 (U = 1 eV on V), from cells of slightly less and more volume with the shape and atoms relaxed, at 0 K", "program": "dft", "known_error": "In our tests of r²SCAN on nine mostly stiff crystals without moments, the gap's dE/d ln V was on average 1.0 eV from the measured one and its dE/dP 7 meV per GPa, though a soft crystal's error per GPa can be many times that, and those tests say nothing of a magnet's slopes."}, "notes": ["Its molecules, chains or layers are only weakly bound to one another, so the modulus, and any slope per GPa, is rough.", "The remaining notes are on the crystal's structure and ground state.", "In our tests on five chlorides and bromides, the gap in r²SCAN with a U was up to 1.5 eV too narrow. We have tested no fluoride, whose gap may be several eV too narrow.", "r²SCAN+U+rVV10 can choose the wrong magnetic order, or give one to a crystal that really has none."], "caution": "Some of these results are doubtful; see the notes after them.", "structure": {"cell": {"a": 4.737, "b": 5.446, "c": 5.947, "alpha": 87.36, "beta": 85.99, "gamma": 66.5}, "sites": [["In", "1a", 0, 0, 0], ["V", "1a", 0.2777, 0.299, 0.4148], ["B", "1a", 0.6987, 0.6729, 0.5196], ["F", "1a", 0.0254, 0.0971, 0.358], ["F", "1a", 0.4634, 0.5836, 0.5056], ["F", "1a", 0.4974, 0.2093, 0.1134], ["F", "1a", 0.58, 0.9405, 0.5802], ["F", "1a", 0.8707, 0.6397, 0.3092], ["F", "1a", 0.9098, 0.5139, 0.6762]], "relaxed_in": "r²SCAN+U+rVV10 (U = 1 eV on V)", "starting_structure": "a calculated one from the Alexandria database"}, "values": {"gap_slope_with_pressure_meV_per_GPa": 386, "gap_slope_with_log_volume_eV": -2.84, "least_direct_gap_slope_with_log_volume_eV": -3.15, "log_moment_slope_with_log_volume": 0.01, "hydrostatic_bulk_modulus_GPa": 7.4}, "ground_state": {"method": "r²SCAN+U+rVV10", "program": "dft", "energy_above_hull_meV_per_atom": 146, "band_gap_eV": 2.42, "magnetic_order": "ferromagnetic", "kind_of_order_is_decided_in_this_method": false}, "notes_on_the_results": {"notes": ["With 2% less and more volume (steps of 0.02 in ln V), and the shape and atoms relaxed, in the same magnetic order, the pressure changes by +0.15 and −0.14 GPa, which is a bulk modulus of 7.4 GPa. Each 1% of volume changes a by 0.29%, b by −0.43% and c by 1.10%, and the angles too.", "The r²SCAN+U+rVV10 gap changes by +54 meV when squeezed and by −60 meV when stretched, so dE/d ln V is −2.84 eV and dE/dP is 385.9 meV per GPa.", "The least direct gap changes by +63 meV when squeezed and by −63 meV when stretched, so its dE/d ln V is −3.15 eV and its dE/dP is 429.0 meV per GPa.", "The integral of the spin density's size, which is 0.34 μB per atom, changes by −0.01% when squeezed and by +0.01% when stretched, so d ln m/d ln V is 0.01. The net moment doesn't change.", "Its elastic constants give a hydrostatic bulk modulus of 6.9 GPa instead, so the modulus and any slopes are rough.", "The remaining notes are on the crystal's structure and ground state.", "The magnetic order is undecided, since the lowest states are too close to rank with confidence."]}, "run_times": {"this_property": ["r²SCAN+U+rVV10 relaxation in a fixed cell, 11 runs (9 atoms, 280 k-points, spin-polarised): from 21 s (3 steps) to 98 s (5 steps) on 16 vCPUs, summing to 8.6 min.", "r²SCAN+U+rVV10 single point with band energies, 3 runs (9 atoms, 280 k-points, spin-polarised): from 21 s (bands at 106 k-points) to 42 s (bands at 119 k-points) on 16 vCPUs, summing to 84 s.", "Together these used 2.7 vCPU-hours."]}}